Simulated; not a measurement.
{"formula": "RhTi3Se6", "space_group": "R-3", "property": "optical response and colour of a metal", "method": {"name": "r²SCAN", "program": "dft", "known_error": "In our tests on 21 metals, its reflectance near 633 nm missed the measured one by 4 percentage points in the median, but by 19 to 28 in copper, TiN and AuAl₂, and in an earlier test by 38 in VN."}, "notes": ["The spectrum is that of independent particles, without local fields or spin–orbit coupling. The free electrons' damping isn't calculated, but taken as 0.1 eV. The transitions between bands are smeared by 0.1 eV, and their lifetimes, which would smooth peaks and dips, are left out.", "A reflectance is a flat surface's at normal incidence, and the colour is that of its mirror reflection in daylight. They and ε are means over polarisations. The film is free-standing and has that mean ε, and the sunlight is AM1.5G. The sphere is far smaller than the wavelength, and a value for a range is a mean over photon energy.", "The lowest plasmon is taken as the first energy at which ε₁ rises through zero with an ε₂ under 2, or under 5 if that zero is sharp. The strongest peak of energy loss can lie far higher. Over 8 eV ε₁ often grazes zero, so the plasmon can be many eV wide, and another zero could have counted. Its energy hasn't been tested against measurement."], "structure": {"cell": {"a": 6.182, "c": 17.993}, "sites": [["Rh", "3a", 0, 0, 0], ["Ti", "3b", 0, 0, 0.5], ["Ti", "6c", 0, 0, 0.1674], ["Se", "18f", 0.0012, 0.3363, 0.0816]], "relaxed_in": "r²SCAN", "starting_structure": "a calculated one from the Alexandria database"}, "values": {"unscreened_plasma_energy_of_free_electrons_eV": 2.46, "least_unscreened_plasma_energy_over_polarisations_eV": 2.36, "polarisation_of_plasmon_and_onset": "none, as they are those of the mean ε", "lowest_plasmon_eV": 20.4, "interband_onset_eV": null, "reflectance_percent": {"450 nm": 39, "550 nm": 37, "633 nm": 40, "650 nm": 41}, "permittivity_at_633_nm": {"ε1": 2.6, "ε2": 11}, "interband_ε2": {"0.5 eV": 55, "0.75 eV": 36, "1 eV": 20, "1.25 eV": 12, "1.5 eV": 13, "2 eV": 10, "3 eV": 10, "5 eV": 7.6}, "colour_CIELAB": {"L*": 68, "a*": 2, "b*": -1, "C*": 2}, "sunlight_absorbed_by_an_opaque_piece_percent": 54, "daylight_through_a_10_nm_film_percent": 39, "width_of_hyperbolic_range_eV": 0.0, "absorption_of_a_small_sphere_in_water_um2_per_um3": {"400 to 700 nm": 17, "700 to 1350 nm": 8.2}, "mean_interband_ε2_from_800_to_2500_nm": 25}, "ground_state": {"method": "r²SCAN", "program": "dft", "energy_above_hull_meV_per_atom": 11, "magnetic_order": "none"}, "notes_on_the_results": {"notes": ["The free electrons' plasma energy is 2.46 eV (2.5 across c and 2.4 along c). The mean ε₁ first rises through zero at 0.35 eV, but with an ε₂ of 69 that is too damped to count as a plasmon. The lowest zero that is sharp, or has little loss, is the plasmon at 20.40 eV.", "Up to 8 eV, the mean ε₂ of the transitions between bands has a local peak of 16 at 1.6 eV. It is already over 1 at 0.3 eV, the lowest energy that is looked at, so no onset is given. A clear window, in which it stays under 1 just above the plasmon, is looked for only where the plasmon lies under 5 eV.", "At 633 nm, depending on the polarisation, it reflects 40% across c and 38% along c, a contrast of 3 points by the unrounded values.", "Between 0.5 and 5 eV, a small sphere of it in water absorbs with its most prominent peak at 1.24 eV, where its cross-section for each volume is 9.9 μm² per μm³ and ε is 1.5 + 11i for the polarisation that absorbs most. By 5 eV that cross-section has risen further, to 58. The sphere's plasmon needs ε₁ near −3.5 and a small ε₂.", "From 4.67 eV to 5.23 eV, ε₁ is negative for one polarisation and positive for another, and that is the widest of several such stretches. But to count as hyperbolic it has to be larger in size than ε₂ in both, and no such range is 0.05 eV wide. Within that stretch it comes nearest at 4.92 eV, where ε is 0.45 + 7.5i across c and −0.88 + 8.0i along c."]}, "run_times": {"this_property": ["r²SCAN single point with independent-particle optics (10 atoms, 7×7×7 k-mesh, 153 bands, k·p interpolation between the k-points): 1.9 min on 4 vCPUs (AMD EPYC)."]}}